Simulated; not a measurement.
{"formula": "AgInO2", "space_group": "R-3m", "property": "Seebeck coefficient against doping and temperature", "of": {"carriers": "holes"}, "method": {"name": "Boltzmann equation at a constant relaxation time, on r²SCAN's bands with spin–orbit coupling", "program": "The DFT code and BoltzTraP2 26.3.1", "known_error": "In our tests on 18 doped crystals with gaps under 1 eV in r²SCAN, it missed 76 measured coefficients by 24 μV/K in the median, and nine in ten by under 100."}, "notes": ["BoltzTraP2 interpolated the bands from 492 k-points that symmetry leaves distinct, and misses further points near the edges by about 1 meV.", "Each mass is that of one parabolic band with as many holes and the same conductivity or Seebeck coefficient. Those are of the holes alone, and count the undoped crystal's own among them.", "The values without an axis are for grains of all orientations side by side.", "While one sign of carrier conducts, the coefficient depends on how the relaxation time changes with energy, and not on its length. The second set of values has scattering in proportion to the density of states, which in doped crystals missed measurements by more, nearly always falling short, and sometimes had the wrong sign.", "Doping only moves the Fermi level in the static crystal's bands, which is crude at 10²¹ per cm³. Phonon drag and polarons are left out, and whether the crystal can be so doped or so heated isn't calculated.", "The remaining notes are on the crystal's structure and ground state.", "r²SCAN puts Cu's and Ag's filled d levels too high, so such a compound's gap is typically 0.8 to 1.5 eV too narrow, and can close."], "caution": "Some of these results are doubtful; see the notes after them.", "values": {"net_doping_per_cm3": [1e+18, 1e+19, 1e+20, 1e+21], "seebeck_coefficient_microvolt_per_K": {"300 K": [738, 540, 342, 149], "600 K": [687, 598, 400, 202], "900 K": [-126, 423, 428, 231]}, "seebeck_coefficient_with_scattering_by_density_of_states_microvolt_per_K": {"300 K": [722, 524, 328, 148], "600 K": [-498, 518, 403, 210], "900 K": [-382, -410, 313, 244]}, "seebeck_coefficient_by_axis_microvolt_per_K": {"a": {"300 K": [740, 542, 344, 151], "600 K": [714, 602, 405, 207], "900 K": [-54, 471, 434, 237]}, "c": {"300 K": [732, 533, 335, 141], "600 K": [602, 582, 386, 186], "900 K": [-256, 277, 404, 208]}}, "conductivity_over_relaxation_time_1e18_per_ohm_m_s": {"300 K": [0.021, 0.21, 2.1, 20], "600 K": [0.022, 0.2, 2.0, 19], "900 K": [0.2, 0.24, 1.9, 18]}, "conductivity_over_relaxation_time_by_axis_1e18_per_ohm_m_s": {"a": {"300 K": [0.024, 0.24, 2.4, 23], "600 K": [0.024, 0.23, 2.3, 22], "900 K": [0.19, 0.27, 2.2, 22]}, "c": {"300 K": [0.016, 0.16, 1.6, 15], "600 K": [0.016, 0.14, 1.4, 13], "900 K": [0.21, 0.18, 1.2, 11]}}, "undoped_seebeck_coefficient_microvolt_per_K": {"600 K": -306, "900 K": -197}, "undoped_seebeck_coefficient_with_scattering_by_density_of_states_microvolt_per_K": {"600 K": -557, "900 K": -367}, "undoped_seebeck_coefficient_by_axis_microvolt_per_K": {"a": {"600 K": -236, "900 K": -139}, "c": {"600 K": -423, "900 K": -296}}, "undoped_conductivity_over_relaxation_time_1e18_per_ohm_m_s": {"600 K": 0.014, "900 K": 0.22}, "undoped_conductivity_over_relaxation_time_by_axis_1e18_per_ohm_m_s": {"a": {"600 K": 0.013, "900 K": 0.21}, "c": {"600 K": 0.015, "900 K": 0.25}}, "undoped_carriers_of_each_sign_per_cm3": {"600 K": 1.3e+17, "900 K": 2.3e+18}, "fermi_level_below_the_valence_band_top_eV": {"300 K": [-0.17, -0.11, -0.04, 0.03], "600 K": [-0.37, -0.26, -0.13, 0.0], "900 K": [-0.51, -0.41, -0.24, -0.04]}, "conductivity_mass_in_electron_masses": {"300 K": [1.3, 1.3, 1.3, 1.4], "600 K": [1.4, 1.4, 1.4, 1.5], "900 K": [1.5, 1.5, 1.5, 1.5]}, "seebeck_mass_in_electron_masses": {"300 K": [6.6, 6.6, 6.6, 6.0], "600 K": [5.3, 5.3, 5.2, 4.9], "900 K": [4.4, 4.4, 4.4, 4.2]}, "highest_power_factor_over_relaxation_time_1e10_W_per_m_K2_s": {"300 K": 46, "600 K": 79, "900 K": 98}, "doping_at_that_power_factor_per_cm3": {"300 K": 8e+20, "600 K": 1e+21, "900 K": 1e+21}, "seebeck_coefficient_at_that_power_factor_microvolt_per_K": {"300 K": 170, "600 K": 202, "900 K": 231}, "gap_of_these_bands_eV": 0.72}, "structure": {"cell": {"a": 3.284, "c": 18.951}, "sites": [["Ag", "3a", 0, 0, 0], ["In", "3b", 0, 0, 0.5], ["O", "6c", 0, 0, 0.11]], "relaxed_in": "r²SCAN", "starting_structure": "a measured one from the Crystallography Open Database"}, "ground_state": {"method": "r²SCAN", "program": "dft", "energy_above_hull_meV_per_atom": 0, "magnetic_order": "none"}, "notes_on_the_results": {"notes": ["The undoped crystal's own electrons and holes change the coefficient by 10 μV/K or more up to 10¹⁸ per cm³ at 600 K and up to 10¹⁹ at 900 K, and the second set's often at heavier doping and lower temperature too. Those values, of which some even have their sign reversed, hang on the gap, and on giving electrons and holes the same relaxation time. r²SCAN usually makes a gap too narrow. HSE06 gives these bands a gap of 1.61 eV.", "The bands have a gap of 0.72 eV, against a gap of 0.73 eV without spin–orbit coupling.", "Within 0.3 eV of their top, the valence bands have maxima at the zone-boundary point k = (0, 0.5, 1) (3 valleys). Here k is in the reciprocal axes of the conventional cell. Valleys with a barrier of under 15 meV between them count as one.", "The undoped values hang on the gap, and the coefficient above all on the assumption that electrons and holes have the same relaxation time. At 300 K the gap is too wide for the sums to give them.", "The highest power factor is sought among the dopings of 10¹⁷ to 10²¹ per cm³ that give the coefficient the carriers' own sign, and leave the Fermi level within 0.5 eV of the gap. At 600 and 900 K it is still rising at one of those limits."]}, "run_times": {"this_property": ["r²SCAN+SOC single point with band energies (4 atoms, 432 k-points, bands at 80 k-points): 19 s on 4 vCPUs (AMD EPYC).", "r²SCAN+SOC single point with band energies, 2 runs (4 atoms, 432 k-points): 13 s (bands at 229 k-points) and 17 s (bands at 223 k-points) on 16 vCPUs (AMD EPYC).", "BoltzTraP2, band interpolation and Boltzmann transport (4 atoms, 3 bands, 492 irreducible k-points): 7 s on 4 vCPUs (AMD EPYC).", "BoltzTraP2, band interpolation and search for valleys (4 atoms, 3 bands, 492 irreducible k-points): 5 s on 4 vCPUs (AMD EPYC).", "Together these used 10 vCPU-minutes."]}}